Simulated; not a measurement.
{"formula": "KSrCuBr4", "space_group": "P2_1/m", "property": "refractive index and optical absorption", "method": {"name": "r²SCAN+rVV10 by independent particles, moved to HSE06's gap, without excitons, local fields, phonons or spin–orbit coupling", "program": "dft", "known_error": "In our tests on 54 crystals with direct gaps over 1.2 eV, it missed the refractive index measured below the gap by 3% on average, while Abbe numbers were about a quarter too high, and absorption near the edge was often only half the measured."}, "notes": ["The onsets share the error of HSE06's gap. In our tests on 80 compounds of Cu or Ag, HSE06 missed the measured gap by 0.35 eV on average, and was usually too narrow.", "The remaining notes are on the crystal's structure and ground state.", "r²SCAN binds monovalent Cu in halides too weakly against divalent Cu and the metal, by 0.3 to 0.5 eV for each Cu atom in our tests against measurement. So it makes the real CuCl, CuBr and CuI unstable, and halides with less Cu too stable.", "r²SCAN+rVV10 puts Cu's and Ag's filled d levels too high, so such a compound's gap is typically 1 to 2 eV too narrow, and can close."], "values": {"refractive_index_at_long_wavelengths": 1.8, "electronic_permittivity": 3.26, "refractive_index_at_589_nm": 1.84, "refractive_index_at_589_nm_by_polarisation": {"along b": 1.82, "at 41° from c": 1.84, "at 23° from a": 1.86}, "birefringence_at_long_wavelengths": 0.035, "birefringence_at_589_nm": 0.038, "abbe_number": 33, "onset_of_direct_absorption_at_1_per_μm_eV": 4.26, "onset_above_band_gap_eV": 0.3, "onset_of_direct_absorption_at_10_per_μm_eV": 5.49, "direct_absorption_at_589_nm_per_μm": 0, "efficiency_of_an_ideal_solar_cell_0.5_μm_thick_by_direct_absorption_percent": 0.0}, "structure": {"cell": {"a": 6.877, "b": 7.184, "c": 8.862, "beta": 108.63}, "sites": [["K", "2e", 0.2353, 0.25, 0.0558], ["Sr", "2e", 0.2348, 0.25, 0.559], ["Cu", "2e", 0.7673, 0.25, 0.6844], ["Br", "2e", 0.569, 0.25, 0.4046], ["Br", "2e", 0.5851, 0.25, 0.8742], ["Br", "4f", 0.0145, 0.5077, 0.7325]], "relaxed_in": "r²SCAN+rVV10", "starting_structure": "a calculated one from the Alexandria database"}, "ground_state": {"method": "r²SCAN+rVV10", "program": "dft", "energy_above_hull_meV_per_atom": 29, "magnetic_order": "none"}, "notes_on_the_results": {"notes": ["Every transition is moved up by 1.14 eV, which makes the least direct gap 4.02 eV, as in HSE06. The band gap in HSE06 is 3.96 eV, and without phonons nothing is absorbed between the two.", "The transition across r²SCAN+rVV10's least direct gap, at Γ, is weak: its Kane energy 2|p|²/m is 0.37 eV, as a mean over polarisations. That is summed over the 2 transitions within about 0.03 eV of the lowest. The first transition at that point whose mean Kane energy is 1 eV or more lies 2.20 eV higher.", "Some polarisation reaches 1 per μm at 4.11 eV, and at 4.29 eV all of them do, a spread of 0.18 eV. The first polarisation lies along b and the last along a, 90° apart.", "Up to 11 eV, the mean ε₂, smoothed by 0.1 eV, has peaks of 2.1 at 5.9 eV and 5.9 at 9.2 eV."]}, "run_times": {"this_property": ["HSE06 single point with band energies (14 atoms, 24 k-points, bands at 4 k-points): 19 s on 16 vCPUs (AMD EPYC).", "r²SCAN+rVV10 single point with independent-particle optics (14 atoms, 48 k-points, 24-point k-mesh for the optics, 149 bands, k·p interpolation between the k-points): 2.4 min on 4 vCPUs (Intel Xeon).", "r²SCAN+rVV10 single point with independent-particle optics (14 atoms, 48 k-points, 1 k-point for the optics, 41 empty bands): 62 s on 4 vCPUs (Intel Xeon).", "Together these used 19 vCPU-minutes."]}}